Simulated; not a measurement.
{"material": "amorphous In₀.₈Ta₀.₂O₁.₇ on AlGaAs₂", "family": "amorphous insulators on silicon, germanium and other cubic channels", "design": {"channel": "AlGaAs2", "host": "In", "guest": "Ta", "share": 0.2, "nitrogen": 0}, "what": "one cell of amorphous In₀.₈Ta₀.₂O₁.₇", "formula": "In32Ta8O68", "method": "Quenched from the melt with the learned potential PET-MAD, which also gave the vibrations, and relaxed with its cell in r²SCAN (our DFT code). The gap with vibrations is from one snapshot, so its difference from the gap at rest is noisy. A gap is at Γ. It passes over one filled level for every 20 anions, and up to as many empty ones that are spread over fewer than ten atoms. The optical permittivity is from r²SCAN in VASP.", "check_against_measurements": {"summary": "This method failed its check, against internal photoemission from one group on 12 channels and photoemission from seven groups on silicon. Between channels, a change in the insulator's conduction edge over the channel's valence edge was 0.68 eV off (root mean square), where 0.5 was allowed and predicting no change gives 0.70. A change of insulator was 0.69 eV off for electrons, against 0.64, and 0.87 for holes, against 0.92. Without silica, both were about twice as far off as predicting no change. Against internal photoemission, the conduction edges of insulators other than silica lay 0.5 eV too low on silicon, on average, and 0.5 eV too high on germanium. Barriers for holes were 0.7 eV too high on average, and Al₂O₃'s and HfO₂'s on silicon 0.9 to 2.3 eV too high. Nine of the alloy channels weren't compared, SiGe among them. The channel's gap, which the barrier for electrons subtracts, is unchecked, as are the density, the permittivity and the bonds.", "properties": {}}, "caveats": ["By our own rule, a cell is partly crystallised if its cations' strongest Bragg peak is over half a perfect crystal's. Glassy ones have 0.15 to 0.4 of it, and some lie between.", "The hybrid's gaps of these glasses can miss those of real films by about 2 eV either way. Silica's is 9.9 eV against a measured 8.9 (Afanas'ev and Stesmans, 2000)."], "quench_ps": 13.8, "partly_crystallised": false, "density_g_cm3": 6.891, "optical_permittivity_zz": 4.165, "gap_ev": {"r2scan": 2.085, "hse06": 3.062, "dielectric_dependent_pbe0": 3.702, "dielectric_dependent_pbe0_with_vibrations": 3.437}, "cations": {"In": {"anions_around": 5.406, "median_bond_angstrom": 2.148}, "Ta": {"anions_around": 5.875, "median_bond_angstrom": 2.0}}, "largest_force_left_ev_angstrom": 0.043, "structure_from_learned_potential": {"lattice_angstrom": [[11.477, 0.0, 0.0], [0.0, 11.477, 0.0], [0.0, 0.0, 11.477]], "sites_fractional": [["In", 0.2453, 0.8778, 0.74], ["O", 0.6696, 0.3865, 0.2086], ["O", 0.5103, 0.2127, 0.6704], ["In", 0.8657, 0.5573, 0.3689], ["Ta", 0.9103, 0.0501, 0.6327], ["O", 0.7352, 0.0333, 0.6946], ["O", 0.4134, 0.4481, 0.6744], ["Ta", 0.613, 0.5428, 0.1811], ["O", 0.0718, 0.0433, 0.2953], ["O", 0.5722, 0.034, 0.1716], ["O", 0.0424, 0.0677, 0.5445], ["O", 0.0965, 0.8262, 0.1613], ["O", 0.3709, 0.1355, 0.437], ["O", 0.8145, 0.8991, 0.157], ["In", 0.6135, 0.6688, 0.9059], ["In", 0.4463, 0.0759, 0.0479], ["Ta", 0.2452, 0.6881, 0.5049], ["O", 0.3885, 0.7516, 0.455], ["In", 0.7287, 0.102, 0.8708], ["In", 0.3505, 0.2454, 0.2904], ["O", 0.5598, 0.3445, 0.9397], ["In", 0.6371, 0.8713, 0.1829], ["In", 0.4213, 0.9498, 0.437], ["Ta", 0.3821, 0.801, 0.9777], ["O", 0.9844, 0.9358, 0.7467], ["O", 0.6708, 0.3913, 0.5849], ["O", 0.8544, 0.9111, 0.5452], ["In", 0.1121, 0.4213, 0.4732], ["O", 0.5855, 0.8731, 0.3754], ["O", 0.4731, 0.5763, 0.2839], ["O", 0.4089, 0.8908, 0.8274], ["O", 0.3269, 0.9359, 0.0658], ["In", 0.4685, 0.0324, 0.7329], ["In", 0.5561, 0.6903, 0.3978], ["O", 0.2294, 0.5631, 0.3865], ["Ta", 0.1822, 0.9699, 0.2051], ["O", 0.6244, 0.2072, 0.3952], ["O", 0.1315, 0.5551, 0.8251], ["O", 0.9581, 0.7456, 0.9757], ["In", 0.9631, 0.7669, 0.5304], ["In", 0.0497, 0.0701, 0.8813], ["O", 0.8371, 0.1443, 0.2667], ["In", 0.3012, 0.5538, 0.211], ["In", 0.7319, 0.5662, 0.6368], ["In", 0.89, 0.0597, 0.1149], ["Ta", 0.0174, 0.5524, 0.7107], ["O", 0.2057, 0.0511, 0.7938], ["In", 0.2107, 0.1094, 0.5243], ["O", 0.0287, 0.2878, 0.1713], ["O", 0.959, 0.4017, 0.3781], ["In", 0.66, 0.1646, 0.5678], ["In", 0.6109, 0.3845, 0.4078], ["In", 0.1342, 0.699, 0.0237], ["O", 0.1316, 0.5549, 0.126], ["In", 0.6788, 0.8811, 0.5489], ["O", 0.7443, 0.776, 0.8288], ["O", 0.4276, 0.3731, 0.4008], ["O", 0.9068, 0.4036, 0.9688], ["O", 0.2848, 0.7032, 0.6669], ["O", 0.1362, 0.8045, 0.4956], ["O", 0.2193, 0.788, 0.8967], ["O", 0.1631, 0.2601, 0.4052], ["O", 0.907, 0.7357, 0.3646], ["O", 0.93, 0.1522, 0.7692], ["O", 0.4841, 0.2432, 0.1473], ["O", 0.5503, 0.0023, 0.5682], ["O", 0.2421, 0.2529, 0.6373], ["O", 0.3238, 0.4087, 0.8976], ["O", 0.067, 0.0524, 0.0622], ["O", 0.5457, 0.806, 0.0239], ["In", 0.5684, 0.3761, 0.7529], ["O", 0.658, 0.6991, 0.221], ["O", 0.6297, 0.544, 0.7796], ["Ta", 0.4189, 0.358, 0.0256], ["Ta", 0.8952, 0.8249, 0.8495], ["O", 0.5507, 0.0735, 0.8909], ["O", 0.842, 0.1921, 0.5606], ["O", 0.6442, 0.708, 0.5596], ["O", 0.2904, 0.368, 0.1567], ["O", 0.8917, 0.5946, 0.5518], ["O", 0.3193, 0.9741, 0.6006], ["O", 0.4705, 0.5015, 0.0904], ["O", 0.8649, 0.9771, 0.9286], ["O", 0.3416, 0.2036, 0.9685], ["O", 0.7567, 0.1797, 0.0391], ["O", 0.6815, 0.553, 0.0298], ["In", 0.8778, 0.3174, 0.7066], ["In", 0.3922, 0.3063, 0.5604], ["O", 0.6814, 0.5433, 0.3719], ["O", 0.8798, 0.582, 0.188], ["O", 0.4307, 0.6593, 0.8849], ["O", 0.1241, 0.5746, 0.5762], ["In", 0.6643, 0.19, 0.2117], ["O", 0.2871, 0.9251, 0.3167], ["In", 0.318, 0.5602, 0.7854], ["In", 0.167, 0.2309, 0.0777], ["In", 0.7395, 0.3683, 0.9769], ["In", 0.2478, 0.2434, 0.8136], ["O", 0.1022, 0.2482, 0.9123], ["O", 0.7279, 0.2802, 0.8025], ["O", 0.2688, 0.1221, 0.1818], ["O", 0.8672, 0.4977, 0.7578], ["In", 0.9834, 0.4526, 0.1171], ["O", 0.9686, 0.7202, 0.724], ["O", 0.3151, 0.7003, 0.0942], ["In", 0.923, 0.7614, 0.1876], ["In", 0.9903, 0.2156, 0.3332], ["O", 0.0292, 0.3914, 0.6424]]}, "structure_after_r2scan": {"lattice_angstrom": [[11.1, -0.055, 0.032], [-0.055, 11.648, 0.057], [0.032, 0.057, 11.574]], "sites_fractional": [["In", 0.2254, 0.8363, 0.7243], ["O", 0.687, 0.3904, 0.2002], ["O", 0.506, 0.2106, 0.6641], ["In", 0.8873, 0.5542, 0.374], ["Ta", 0.8963, 0.071, 0.6217], ["O", 0.722, 0.0461, 0.7013], ["O", 0.3954, 0.4168, 0.7317], ["Ta", 0.643, 0.5569, 0.1861], ["O", 0.051, 0.0398, 0.2567], ["O", 0.5638, 0.0384, 0.1546], ["O", 0.041, 0.0666, 0.5426], ["O", 0.0829, 0.8277, 0.1492], ["O", 0.3754, 0.1211, 0.4432], ["O", 0.8135, 0.9105, 0.1416], ["In", 0.6335, 0.6612, 0.9], ["In", 0.4295, 0.0888, 0.045], ["Ta", 0.2441, 0.6755, 0.4976], ["O", 0.3933, 0.7501, 0.4642], ["In", 0.717, 0.101, 0.8762], ["In", 0.3422, 0.2363, 0.3023], ["O", 0.5546, 0.3415, 0.9476], ["In", 0.6288, 0.8794, 0.1755], ["In", 0.407, 0.9371, 0.441], ["Ta", 0.3866, 0.8025, 0.9729], ["O", 0.0646, 0.9146, 0.7888], ["O", 0.6168, 0.4105, 0.5754], ["O", 0.861, 0.9033, 0.6072], ["In", 0.1061, 0.3828, 0.497], ["O", 0.5647, 0.8789, 0.3486], ["O", 0.4979, 0.6001, 0.2798], ["O", 0.3762, 0.8926, 0.8256], ["O", 0.3114, 0.9366, 0.0526], ["In", 0.4263, 0.0437, 0.7361], ["In", 0.5714, 0.7093, 0.4029], ["O", 0.2405, 0.5784, 0.369], ["Ta", 0.182, 0.9636, 0.1894], ["O", 0.6097, 0.2117, 0.3856], ["O", 0.1294, 0.5194, 0.8039], ["O", 0.9491, 0.7427, 0.9677], ["In", 0.9517, 0.7722, 0.5271], ["In", 0.0932, 0.0803, 0.8523], ["O", 0.8294, 0.1396, 0.2667], ["In", 0.3157, 0.5596, 0.2085], ["In", 0.7211, 0.5595, 0.6332], ["In", 0.9054, 0.0648, 0.1175], ["Ta", 0.0114, 0.5505, 0.6965], ["O", 0.2515, 0.1241, 0.7562], ["In", 0.2185, 0.1199, 0.5503], ["O", 0.0193, 0.2739, 0.1611], ["O", 0.9707, 0.3957, 0.3691], ["In", 0.6266, 0.1334, 0.545], ["In", 0.6126, 0.3868, 0.3924], ["In", 0.1295, 0.6983, 0.0322], ["O", 0.1341, 0.5528, 0.1281], ["In", 0.6736, 0.8692, 0.6528], ["O", 0.7476, 0.7736, 0.7973], ["O", 0.4211, 0.3777, 0.3966], ["O", 0.9067, 0.4015, 0.9805], ["O", 0.2896, 0.6747, 0.661], ["O", 0.1354, 0.7933, 0.5052], ["O", 0.2286, 0.7349, 0.8868], ["O", 0.1583, 0.2371, 0.3987], ["O", 0.9178, 0.7331, 0.3601], ["O", 0.9451, 0.1478, 0.7565], ["O", 0.4829, 0.2483, 0.1568], ["O", 0.538, 0.9736, 0.5839], ["O", 0.2333, 0.2981, 0.608], ["O", 0.3107, 0.4421, 0.9408], ["O", 0.077, 0.0622, 0.0305], ["O", 0.5521, 0.8119, 0.0167], ["In", 0.5837, 0.359, 0.7648], ["O", 0.6945, 0.7139, 0.2091], ["O", 0.6193, 0.5347, 0.7771], ["Ta", 0.4164, 0.3697, 0.0454], ["Ta", 0.9141, 0.8271, 0.8376], ["O", 0.5309, 0.0756, 0.8866], ["O", 0.8157, 0.1674, 0.524], ["O", 0.656, 0.717, 0.563], ["O", 0.2876, 0.3679, 0.1721], ["O", 0.8862, 0.5949, 0.5517], ["O", 0.2965, 0.9589, 0.6031], ["O", 0.4876, 0.5051, 0.104], ["O", 0.8551, 0.9655, 0.8937], ["O", 0.3307, 0.2257, 0.9682], ["O", 0.7619, 0.1727, 0.0396], ["O", 0.6978, 0.5564, 0.0276], ["In", 0.9321, 0.331, 0.8137], ["In", 0.4119, 0.342, 0.5681], ["O", 0.696, 0.5447, 0.3685], ["O", 0.8717, 0.5725, 0.1914], ["O", 0.4509, 0.6722, 0.8804], ["O", 0.1224, 0.5528, 0.5561], ["In", 0.6583, 0.1826, 0.2106], ["O", 0.2711, 0.9185, 0.3112], ["In", 0.3159, 0.5726, 0.8104], ["In", 0.1662, 0.2309, 0.0675], ["In", 0.7316, 0.3611, 0.0049], ["In", 0.2576, 0.3056, 0.8023], ["O", 0.0983, 0.2663, 0.8907], ["O", 0.7458, 0.2808, 0.8225], ["O", 0.2717, 0.1185, 0.176], ["O", 0.8646, 0.5129, 0.7684], ["In", 0.9879, 0.4455, 0.1347], ["O", 0.9915, 0.7218, 0.7126], ["O", 0.3196, 0.7074, 0.0949], ["In", 0.8969, 0.7602, 0.1839], ["In", 0.9868, 0.206, 0.3295], ["O", 0.9964, 0.3838, 0.6476]]}, "run_times": ["r²SCAN and HSE06 on the channel's crystal in our DFT code (8 atoms): 41 s on 16 vCPUs (AMD EPYC).", "melt, quench and vibrations of the glass with PET-MAD, 6 runs (108 atoms): 2,632 to 2,988 s each on 4 vCPUs (AMD EPYC).", "r²SCAN relaxation of the glass in our DFT code, 6 runs (108 atoms): 119 to 1,068 s each on 16 vCPUs (AMD EPYC, Intel Xeon).", "levels of the glass in our DFT code, once with HSE06 and twice with dielectric-dependent PBE0, 6 runs (108 atoms): 270 to 510 s each on 16 vCPUs (AMD EPYC, Intel Xeon).", "melt and quench of the insulator on the channel with PET-MAD, 10 runs (235 atoms): 576 to 1,310 s each on 16 vCPUs (AMD EPYC, Intel Xeon).", "r²SCAN relaxation of the stack in our DFT code, 10 runs (235 atoms): 218 to 436 s each on 16 vCPUs (AMD EPYC, Intel Xeon)."]}